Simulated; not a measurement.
{"formula": "WMoS4", "space_group": "Amm2", "property": "electric field gradients and quadrupole couplings", "method": {"name": "r²SCAN+rVV10", "program": "dft", "known_error": "In our tests on 74 crystals, 83 quadrupole couplings of various elements lay typically 10% from the measured ones, and within 25% four times in five, though small ones can be far off."}, "notes": ["The gradients are for atoms at rest. Vzz is the tensor's principal value of largest size. A coupling is the size of eQVzz/h, for the isotope's tabulated quadrupole moment Q (Stone, IAEA, INDC(NDS)-0833, 2021). A site's number counts its element's sites in the structure's order.", "Spin–orbit coupling is left out, which can move the gradients at and beside W. In our tests it moved some heavy elements' by next to nothing, and Bi's in Bi₂Se₃ by over half.", "We haven't compared a gradient at W with measurement, so the known error doesn't cover it.", "The remaining notes are on the crystal's structure and ground state.", "The gap in r²SCAN+rVV10 is typically 20 to 30% too narrow, by our tests."], "caution": "The crystal's structure or ground state is in some doubt; see the notes after the results.", "structure": {"cell": {"a": 3.179, "b": 12.642, "c": 5.488}, "sites": [["W", "2a", 0, 0, 0], ["Mo", "2b", 0.5, 0, 0.4978], ["S", "4d", 0, 0.1233, 0.3319], ["S", "4e", 0.5, 0.1231, 0.8329]], "relaxed_in": "r²SCAN+rVV10", "starting_structure": "a calculated one from the Open Quantum Materials Database"}, "values": {"sites": {"W": {"Vzz_1e21_V_per_m2": -18.9, "asymmetry": 0.03}, "Mo": {"Vzz_1e21_V_per_m2": -7.07, "asymmetry": 0.18, "isotope": "95Mo", "quadrupole_coupling_size_MHz": 3.76, "highest_NQR_line_MHz": 1.12}, "S1": {"Vzz_1e21_V_per_m2": -5.17, "asymmetry": 0.19, "Vzz_axis": "along b", "isotope": "33S", "quadrupole_coupling_size_MHz": 8.68, "highest_NQR_line_MHz": 4.36}, "S2": {"Vzz_1e21_V_per_m2": -5.12, "asymmetry": 0.13, "Vzz_axis": "along b", "isotope": "33S", "quadrupole_coupling_size_MHz": 8.58, "highest_NQR_line_MHz": 4.3}}}, "ground_state": {"method": "r²SCAN+rVV10", "program": "dft", "energy_above_hull_meV_per_atom": 3, "magnetic_order": "none"}, "notes_on_the_results": {"notes": ["By Löwdin's projections, S1's p orbital along the axis of Vzz holds 1.55 electrons, and the two across it 1.39 each on average; S2's p orbital along the axis of Vzz holds 1.55 electrons, and the two across it 1.39 each on average. These counts move charge from anions to cations, so they compare only between sites with like neighbours, and to about 0.03 electron. In our tests an imbalance of under 0.2 electron followed the gradient poorly.", "The remaining notes are on the crystal's structure and ground state.", "The crystal's relaxation moved far from the starting structure."]}, "run_times": {"this_property": ["r²SCAN+rVV10 single point with electric field gradients (6 atoms, 324 k-points): 18 s on 4 vCPUs (Intel Xeon).", "r²SCAN+rVV10 single point (6 atoms, 324 k-points): 13 s on 4 vCPUs (AMD EPYC).", "Together these used 2.1 vCPU-minutes."]}}